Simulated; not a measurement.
{"formula": "TaS3", "space_group": "C2/m", "property": "vacancy", "of": {"defect": "S vacancy", "site": ["S", "4i", 0.45, 0, 0.5889], "charge": 0}, "method": {"name": "r²SCAN+rVV10 supercell, relaxed in a fixed cell", "program": "dft", "known_error": "In 25 pure metals the vacancy's energy was 0.3 eV from the measured one on average and up to 1.1 eV off; no alloy or metallic compound was checked, and of magnetic compounds only two oxides, whose O vacancies were 0.3 and 0.9 eV too high."}, "notes": ["It is in a supercell of 72 atoms that repeats every 10.0 Å.", "In the compound the chemical potential of S is at most its element's, and wherever it is lower, the vacancy costs less by as much.", "An element's sites are numbered in the order in which the structure lists them.", "The values leave out spin–orbit coupling."], "values": {"formation_energy_with_its_atom_put_in_its_element_eV": 0.84, "the_same_with_no_atom_moved_eV": 1.6, "element_as": "orthorhombic S₈ (space group Fddd)", "change_of_net_moment_muB": 0.0}, "structure": {"cell": {"a": 20.056, "b": 3.348, "c": 15.172, "beta": 112.26}, "sites": [["Ta", "4i", 0.151, 0, 0.4506], ["Ta", "4i", 0.1512, 0, 0.951], ["Ta", "4i", 0.3276, 0, 0.7883], ["S", "4i", 0.1033, 0, 0.269], ["S", "4i", 0.1029, 0, 0.0849], ["S", "4i", 0.2741, 0, 0.592], ["S", "4i", 0.2689, 0, 0.2599], ["S", "4i", 0.2738, 0, 0.9316], ["S", "4i", 0.3804, 0, 0.1832], ["S", "4i", 0.3795, 0, 0.446], ["S", "4i", 0.4493, 0, 0.1091], ["S", "4i", 0.45, 0, 0.5889]], "relaxed_in": "r²SCAN+rVV10", "starting_structure": "a measured one from the Crystallography Open Database"}, "ground_state": {"method": "r²SCAN+rVV10", "program": "dft", "energy_above_hull_meV_per_atom": 0, "magnetic_order": "none"}, "notes_on_the_results": {"notes": ["Of the sites that DFT relaxed, the cheapest is S9.", "Relaxing moves the nearest atom, S, by 0.86 Å inwards. The distances that shorten by 0.4 Å or more, to under 3.6 Å, are 2 S–S from 3.95 to 3.54 Å.", "A learned potential (PET-OMat) gave DFT its first guesses, and found no other low minimum by pushing the atoms around this vacancy. From the undistorted crystal, DFT reached the same energy. Also relaxed: S7, at the same energy (its largest move is S's 1.24 Å); S8, 0.01 eV higher (its largest move is S's 0.90 Å); S6, 0.01 eV higher (its largest move is S's 1.19 Å). Further sites were relaxed only with that potential, which puts S4, S1, S2 and 2 more higher, though it can misrank them."]}, "run_times": {"this_property": ["The learned potential PET-OMat, relaxations of a supercell with a vacancy (71 atoms, 9 defect positions): 52 s on 16 vCPUs (AMD EPYC).", "r²SCAN+rVV10 relaxation in a fixed cell, 9 runs (15 k-points): from 49 s (72 atoms, 5 steps) to 1.9 min (71 atoms, 12 steps) on 16 vCPUs (AMD EPYC), summing to 13 min.", "r²SCAN+rVV10 single point, 26 runs: from 11 s (24 atoms, 45 k-points) to 3.0 min (71 atoms, 100 k-points) on 16 vCPUs, summing to 33 min.", "Together these used 12 vCPU-hours.", "Its runs, timed or not, include those on the perfect crystal, but not any shared ones behind its element's energy."]}}